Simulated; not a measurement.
{"title": "Cl* + H* → HCl(g), at the two atoms of one dimer (Si–Cl and Sn–H) on Si(001)-2×1", "sort": "recombinative desorption", "process": "epitaxy on Si from the vapour, or its doping, pretreatment or contamination", "equation": "Cl* + H* → HCl(g)", "surface": "Si(001)-2×1: rows of dimers, eight to a cell. It is clean but for the reacting site. The site is the two atoms of one dimer (Si and Sn), of which the first bears Cl and the second H. In the equation, * marks a group on the surface.", "series": [{"series": "recombinative desorption, as the site's atoms change (reaction: Cl* + H* → HCl(g); crystal: Si; face: (001)-2×1; cover of the other sites: none; site: the two atoms of one dimer)", "what_changes": "the site's atoms", "here": "at the two atoms of one dimer (Si–Cl and Sn–H)"}, {"series": "recombinative desorption, as the reaction changes (crystal: Si; face: (001)-2×1; cover of the other sites: none; site: the two atoms of one dimer; site's atoms: Si and Sn)", "what_changes": "the reaction", "here": "Cl* + H* → HCl(g), at the two atoms of one dimer (Si–Cl and Sn–H)"}, {"series": "recombinative desorption, as the cover of the other sites changes (reaction: Cl* + H* → HCl(g); crystal: Si; face: (001)-2×1; at the two atoms of one dimer (Si–Cl and Sn–H))", "what_changes": "the cover of the other sites", "here": "none"}, {"series": "recombinative desorption, as the site changes (reaction: Cl* + H* → HCl(g); crystal: Si; face: (001)-2×1; cover of the other sites: none; site's atoms: Si and Sn)", "what_changes": "the site", "here": "at the two atoms of one dimer (Si–Cl and Sn–H)"}], "method": {"slab": "The slab has 7 atomic layers, and was built at the bulk's r²SCAN+rVV10 lattice constants. Its lowest two layers are held, as is the underside's ending of H. The top's reconstruction and cover were chosen, and weren't tested against others. For this record DFT relaxed all but the 64 held atoms of the slab's 146 (SnSi₁₁₁H₃₃Cl), in a periodic cell of 15.37 by 15.37 Å at 90° (2.36 nm²) that is 25 Å high.", "dft": "Plane-wave PAW DFT in our DFT code, with a cutoff of 510 eV (around which the plane waves fade out), the single k-point (0.25, 0.25), Gaussian smearing of 0.02 eV and a dipole correction. Each gas is one molecule in a box, at the same cutoff. Structures were converged on r²SCAN+rVV10's own forces, to 0.03 eV/Å unless a doubt says otherwise, by our optimiser, in which a learned potential only chooses the next point. Each energy is then a single point with a search for lower electronic states, magnetic ones included. The values in HSE06-D3(BJ), rev-vdW-DF2 and RPBE are such single points on r²SCAN+rVV10's structures, and not those methods' own minima or saddles. RPBE has no dispersion term, so can put a state that dispersion binds, as it does a large adsorbed molecule, far too high.", "search": "Paths were searched with the potential PET-MAD (PET-MAD-S 1.6, learned from r²SCAN without spin), with D3(BJ) added. From 3 choices of reacting atoms it relaxed 95 poses with the bonds half made, tried to climb from 5 of them to saddles, and drove the bonds from 10 other starts, and found 15 paths, repeats included. One of the lowest paths was then tried in DFT. Each saddle has a negative curvature in DFT, and was followed down on both sides. A lower path, or another reaction altogether, may exist.", "zero_point_terms": "They are harmonic, from the vibrations of 8 atoms at and around the reacting bonds, with all the others held. Each is for r²SCAN+rVV10's own states, and needn't suit a method whose value is between others.", "warnings": "The optimiser's points go through the program's interface for dynamics, which can warn of a trajectory's energy whenever the search jumps to an unrelated structure. A real change of electronic state at a given structure shows against its single point, and is then listed as a doubt."}, "known_errors": ["This sort of step missed our check against measurements. Against 6 measured barriers to the desorption of H₂ from Si, Ge and diamond, and of HCl and HBr from Ge, with zero-point terms added and the lowest of our mechanisms for each, r²SCAN+rVV10 was off by 0.33 eV on average (15% of their mean size), and too high in 4. On the same structures the error was 0.34 eV (15%) in HSE06-D3(BJ), 0.43 eV (19%) in rev-vdW-DF2, 0.49 eV (21%) in RPBE. Of 8 differences over 0.3 eV between those cases, r²SCAN+rVV10 had the right sign in 8, and was off by 0.63 eV (39%) on average. Most of the references rest on desorption peaks with an assumed prefactor, and are uncertain by about 15%. The largest misses, on diamond, are each for one mechanism. ", "In 94 random steps of this kind, a second search with two to four times the tries found a path more than 0.1 eV lower, or one with no barrier, in 6, where barriers averaged 1.0 eV. Six slower ones hadn't ended, and neither search can find a mechanism that wasn't among its routes.", "On our structures, mostly of non-metals, VASP's single points repeated 133 of r²SCAN+rVV10's barriers to 0.008 eV on average (1% of their mean size), and 159 reaction energies to 0.012 eV (1%). A finer k-mesh moved such values by under 0.01 eV on average (under 1%), and by 0.17 eV at most.", "Energies are electronic ones, extrapolated to no smearing, with no zero-point, thermal or entropy terms and no spin–orbit coupling. They hold for this slab and coverage, and the slab's size wasn't varied for this case."], "reacting_bonds": {"site_and_mechanism": "the two groups join and leave", "bonds_to_form": ["Cl146–H145"], "bonds_to_break": ["Sn12–H145"], "bonds_free_to_break_or_stay": ["Si11–Cl146"]}, "outcome": "One saddle was found on the path. The path's largest rise is from the surface before the step to the products apart.", "values": [{"quantity": "barrier", "definition": "The energy of the saddle less that of the surface before the step.", "eV": {"r²SCAN+rVV10": 1.83, "HSE06-D3(BJ)": 1.87, "rev-vdW-DF2": 1.61, "RPBE": 1.65}, "agreement": "The slab's 3 methods with dispersion span 0.26 eV, or 14% of r²SCAN+rVV10's value.", "zero_point_term_to_add_eV": {"r²SCAN+rVV10": -0.08}}, {"quantity": "reverse barrier", "definition": "The energy of the saddle less that of the path's end.", "eV": {"r²SCAN+rVV10": 0.1, "HSE06-D3(BJ)": 0.2, "rev-vdW-DF2": 0.14, "RPBE": 0.2}, "agreement": "The slab's 3 methods with dispersion span 0.10 eV.", "zero_point_term_to_add_eV": {"r²SCAN+rVV10": -0.07}}, {"quantity": "largest rise", "definition": "Each method's own largest rise from one state to a later one, between the reactants and the products, among the states that it calculated. In r²SCAN+rVV10 it's from the surface before the step to the products apart.", "eV": {"r²SCAN+rVV10": 2.1, "HSE06-D3(BJ)": 2.04, "rev-vdW-DF2": 1.79, "RPBE": 1.65}, "agreement": "The slab's 3 methods with dispersion span 0.31 eV, or 15% of r²SCAN+rVV10's value.", "zero_point_term_to_add_eV": {"r²SCAN+rVV10": -0.05}}, {"quantity": "reaction energy", "definition": "The energy of the products apart less that of the surface before the step. It's negative where the step releases energy. The surface after is the lowest of 3 relaxed forms.", "eV": {"r²SCAN+rVV10": 2.1, "HSE06-D3(BJ)": 2.04, "rev-vdW-DF2": 1.79, "RPBE": 1.44}, "agreement": "The slab's 3 methods with dispersion agree on the sign, and span 0.31 eV, or 15% of r²SCAN+rVV10's value. RPBE, without dispersion, has the same sign as r²SCAN+rVV10.", "zero_point_term_to_add_eV": {"r²SCAN+rVV10": -0.05}}, {"quantity": "reaction energy before anything leaves", "definition": "The energy of the path's end less that of the surface before the step.", "eV": {"r²SCAN+rVV10": 1.73, "HSE06-D3(BJ)": 1.67, "rev-vdW-DF2": 1.47, "RPBE": 1.45}, "agreement": "The slab's 3 methods with dispersion agree on the sign, and span 0.26 eV, or 15% of r²SCAN+rVV10's value. RPBE, without dispersion, has the same sign as r²SCAN+rVV10.", "zero_point_term_to_add_eV": {"r²SCAN+rVV10": -0.01}}, {"quantity": "desorption energy of what leaves", "definition": "The energy of the products apart less that of the path's end. It includes the surface's relaxation afterwards, and no barrier to it was searched for.", "eV": {"r²SCAN+rVV10": 0.37, "HSE06-D3(BJ)": 0.37, "rev-vdW-DF2": 0.31, "RPBE": -0.01}, "agreement": "The slab's 3 methods with dispersion agree on the sign, and span 0.06 eV, or 16% of r²SCAN+rVV10's value.", "zero_point_term_to_add_eV": {"r²SCAN+rVV10": -0.04}}], "rate_constants": {"about": "log₁₀ of rates in s⁻¹ over one saddle at one site, by harmonic transition-state theory. Each takes its method's energies, and r²SCAN+rVV10's quantum vibrations of the atoms that the zero-point terms cover, with those under 50 cm⁻¹ raised to that. The spread is that of the methods with dispersion. It isn't the whole error, since tunnelling, other paths, anharmonic motion and the other atoms' entropy are left out. None is given where a barrier is too low for the theory, or from a molecule that the method binds by under 3kT. They haven't been checked against measurements, and aren't rates of growth or etching.", "tables": [{"of": "From the surface before the step over the saddle. The products lie above this saddle, so the whole step can be far slower.", "rates": [{"celsius": 400, "log10_per_second": {"r²SCAN+rVV10": -0.2, "HSE06-D3(BJ)": -0.4, "rev-vdW-DF2": 1.5, "RPBE": 1.2}, "spread_in_decades": 1.9}, {"celsius": 600, "log10_per_second": {"r²SCAN+rVV10": 2.9, "HSE06-D3(BJ)": 2.7, "rev-vdW-DF2": 4.2, "RPBE": 4.0}, "spread_in_decades": 1.5}, {"celsius": 800, "log10_per_second": {"r²SCAN+rVV10": 4.8, "HSE06-D3(BJ)": 4.7, "rev-vdW-DF2": 5.9, "RPBE": 5.7}, "spread_in_decades": 1.2}, {"celsius": 1000, "log10_per_second": {"r²SCAN+rVV10": 6.2, "HSE06-D3(BJ)": 6.0, "rev-vdW-DF2": 7.0, "RPBE": 6.9}, "spread_in_decades": 1.0}]}, {"of": "Backwards from the path's end over the saddle. The molecule can desorb instead, so this doesn't rank gases by how readily they react.", "rates": [{"celsius": 400, "log10_per_second": {"r²SCAN+rVV10": null, "HSE06-D3(BJ)": 10.5, "rev-vdW-DF2": 10.9, "RPBE": null}}, {"celsius": 600, "log10_per_second": {"r²SCAN+rVV10": null, "HSE06-D3(BJ)": 10.7, "rev-vdW-DF2": 11.0, "RPBE": null}}, {"celsius": 800, "log10_per_second": {"r²SCAN+rVV10": null, "HSE06-D3(BJ)": 10.8, "rev-vdW-DF2": null, "RPBE": null}}]}]}, "notes": ["HSE06-D3(BJ)'s values are less sure, since the program warned of the surface before the step, the saddle, the path's end and the surface after the step (dispersion reference change)."], "states": {"about": "All of these are r²SCAN+rVV10's, unless a key names another method. An atom's number is its place in the cell, and a bonded neighbour is any atom within about 1.3 times the sum of the covalent radii, which at a saddle can be a mere contact. Energies count from the surface before the step, with any arriving gas far away. An imaginary wavenumber is from DFT's curvature along a direction that the optimiser's model gave, so its size is a lower limit. Stiff vibrations are the harmonic ones above 1300 cm⁻¹, of the atoms around the reacting bonds alone. Bader's charges are left out where their basins were doubtful, and on a slab with covalent bonds between like atoms, where their signs can mislead. Löwdin's are on another scale, and are too positive by the electrons that their orbitals miss, as their mean shows. A slab's gap and edges are those of the whole thin slab at its k-points, surface states and underside included, so they aren't the material's own. Those points omit Γ, so they can overstate even the slab's gap, and serve only to compare states. Where a molecule has no bound empty level, its LUMO is a state of its box. The dipole is the whole cell's, and is positive where its positive end is on top.", "in_order": [{"state": "the surface before the step", "is": "a minimum", "energy_eV": 0.0, "lengths_Å": {"Cl146–H145": 4.29, "Sn12–H145": 1.71, "Si11–Cl146": 2.08}, "stiff_vibrations_per_cm": [1880], "bonded_neighbours_Å": {"Si11": "Cl146 2.08, Si27 2.35, Si23 2.35, Sn12 2.63", "Sn12": "H145 1.71, Si28 2.58, Si24 2.58, Si11 2.63", "H145": "Sn12 1.71", "Cl146": "Si11 2.08"}, "loewdin_charges_e": {"Si11": 0.34, "Sn12": 0.3, "H145": -0.06, "Cl146": -0.23, "mean of all atoms": 0.04}, "gap_eV": {"r²SCAN+rVV10": 0.65, "HSE06-D3(BJ)": 1.03}, "band_edges_from_the_vacuum_eV": {"r²SCAN+rVV10": {"highest_filled": -5.38, "lowest_empty": -4.73}, "HSE06-D3(BJ)": {"highest_filled": -5.55, "lowest_empty": -4.53}}, "dipole_e_Å": -0.34}, {"state": "the path's start", "is": "a minimum", "energy_eV": 0.0, "lengths_Å": {"Cl146–H145": 4.3, "Sn12–H145": 1.71, "Si11–Cl146": 2.08}}, {"state": "the saddle", "is": "a saddle", "energy_eV": 1.83, "lengths_Å": {"Cl146–H145": 1.47, "Sn12–H145": 2.18, "Si11–Cl146": 2.37}, "angles_deg": {"Sn12–H145–Cl146": 139, "Si11–Cl146–H145": 75}, "imaginary_wavenumber_per_cm": 377, "bonded_neighbours_Å": {"Si11": "Si23 2.33, Si27 2.33, Cl146 2.37, Sn12 2.66", "Sn12": "H145 2.18, Si28 2.63, Si24 2.63, Si11 2.66", "H145": "Cl146 1.47, Sn12 2.18", "Cl146": "H145 1.47, Si11 2.37"}, "loewdin_charges_e": {"Si11": 0.23, "Sn12": 0.0, "H145": 0.17, "Cl146": -0.05, "mean of all atoms": 0.04}, "gap_eV": {"r²SCAN+rVV10": 0.64, "HSE06-D3(BJ)": 1.02}, "dipole_e_Å": -0.17}, {"state": "the path's end", "is": "a minimum", "energy_eV": 1.73, "lengths_Å": {"Cl146–H145": 1.29, "Sn12–H145": 3.39, "Si11–Cl146": 2.65}, "stiff_vibrations_per_cm": [2844], "bonded_neighbours_Å": {"Si11": "Si23 2.33, Si27 2.33, Cl146 2.65, Sn12 2.70", "Sn12": "Si28 2.68, Si24 2.68, Si11 2.70", "H145": "Cl146 1.29", "Cl146": "H145 1.29, Si11 2.65"}, "loewdin_charges_e": {"Si11": 0.19, "Sn12": -0.03, "H145": 0.29, "Cl146": 0.0, "mean of all atoms": 0.04}, "gap_eV": {"r²SCAN+rVV10": 0.63, "HSE06-D3(BJ)": 1.01}, "dipole_e_Å": 0.04}, {"state": "the surface after the step", "is": "a minimum", "bonded_neighbours_Å": {"Si11": "Si27 2.32, Si23 2.32, Sn12 2.68", "Sn12": "Si11 2.68, Si24 2.68, Si28 2.68"}, "loewdin_charges_e": {"Si11": 0.2, "Sn12": 0.04, "mean of all atoms": 0.04}, "gap_eV": {"r²SCAN+rVV10": 0.61, "HSE06-D3(BJ)": 0.98}, "band_edges_from_the_vacuum_eV": {"r²SCAN+rVV10": {"highest_filled": -5.31, "lowest_empty": -4.7}, "HSE06-D3(BJ)": {"highest_filled": -5.47, "lowest_empty": -4.48}}, "dipole_e_Å": -0.27}, {"state": "the leaving gas", "is": "a molecule of HCl", "lengths_Å": {"Cl146–H145": 1.28}, "stiff_vibrations_per_cm": [2975], "bonded_neighbours_Å": {"H145": "Cl146 1.28", "Cl146": "H145 1.28"}, "loewdin_charges_e": {"H145": 0.28, "Cl146": -0.19, "mean of all atoms": 0.05}, "homo_lumo_gap_eV": {"r²SCAN+rVV10": 7.77, "HSE06-D3(BJ)": 8.29}}]}, "structures": {"about": "Positions in Å of the reacting groups and the atoms that hold them, with the vacuum along +z. The slab is periodic in its plane, so two bonded atoms may be printed a cell apart. The minima and saddles are r²SCAN+rVV10's.", "the path's start": "Si11 8.14 7.69 14.99; Sn12 10.75 7.69 15.26; Si23 7.78 5.69 13.79; Si24 11.45 5.72 13.75; Si27 7.78 9.68 13.79; Si28 11.45 9.66 13.75; H145 11.45 7.69 16.83; Cl146 7.14 7.69 16.81", "the saddle": "Si11 8.36 7.69 14.77; Sn12 10.92 7.69 15.49; Si23 7.77 5.66 13.78; Si24 11.46 5.77 13.78; Si27 7.77 9.72 13.79; Si28 11.46 9.61 13.78; H145 9.36 7.69 17.01; Cl146 7.89 7.69 17.09", "the path's end": "Si11 8.45 7.69 14.72; Sn12 10.98 7.69 15.66; Si23 7.77 5.67 13.77; Si24 11.45 5.82 13.81; Si27 7.77 9.71 13.78; Si28 11.45 9.56 13.80; H145 8.25 7.69 17.67; Cl146 7.13 7.69 17.01"}, "run_times": ["relaxations with the learned potential PET-MAD and D3(BJ) (146 atoms): 73 s on 8 vCPUs (AMD EPYC).", "r²SCAN+rVV10 relaxation in our DFT code, with the learned potential PET-MAD choosing the steps, 6 runs (144 to 146 atoms): 57 to 171 s each on 16 vCPUs (AMD EPYC, Intel Xeon).", "r²SCAN+rVV10 single point in our DFT code, with a search for lower electronic states, 10 runs (144 to 146 atoms): 157 to 2,542 s each on 16 vCPUs (AMD EPYC, Intel Xeon).", "search for the step's paths with the learned potential PET-MAD and D3(BJ) (146 atoms): 1,572 s on 16 vCPUs (AMD EPYC).", "r²SCAN+rVV10 search for saddles and their ends in our DFT code, with the learned potential PET-MAD choosing the steps (146 atoms): 659 s on 16 vCPUs (AMD EPYC).", "r²SCAN+rVV10 relaxation of a molecule in our DFT code, with the learned potential PET-MAD choosing the steps (2 atoms): 15 s on 8 vCPUs (AMD EPYC).", "r²SCAN+rVV10 single point of a molecule in our DFT code, with a search for lower electronic states (2 atoms): 26 s on 8 vCPUs (AMD EPYC).", "rev-vdW-DF2 single point of a molecule in our DFT code, with a search for lower electronic states (2 atoms): 15 s on 8 vCPUs (AMD EPYC).", "RPBE single point of a molecule in our DFT code, with a search for lower electronic states (2 atoms): 9 s on 8 vCPUs (AMD EPYC).", "HSE06-D3(BJ) single point of a molecule in our DFT code, with a search for lower electronic states (2 atoms): 15 s on 8 vCPUs (AMD EPYC).", "rev-vdW-DF2 single point in our DFT code, with a search for lower electronic states (146 atoms): 119 s on 16 vCPUs (Intel Xeon).", "RPBE single point in our DFT code, with a search for lower electronic states (146 atoms): 83 s on 16 vCPUs (AMD EPYC).", "HSE06-D3(BJ) single point in our DFT code, with a search for lower electronic states (146 atoms): 28 s on one H200.", "rev-vdW-DF2 single points on 3 structures in our DFT code, with a search for lower electronic states (146 atoms): 338 s on 16 vCPUs (AMD EPYC).", "RPBE single points on 3 structures in our DFT code, with a search for lower electronic states (146 atoms): 279 s on 16 vCPUs (Intel Xeon).", "HSE06-D3(BJ) single points on 3 structures in our DFT code, with a search for lower electronic states (146 atoms): 64 s on one H200.", "r²SCAN+rVV10 force constants by finite differences in our DFT code, 4 runs (144 to 146 atoms): 728 to 1,474 s each on 16 vCPUs (AMD EPYC, Intel Xeon).", "r²SCAN+rVV10 force constants by finite differences in our DFT code (2 atoms): 31 s on 8 vCPUs (AMD EPYC)."]}